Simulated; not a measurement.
{"formula": "Ga7BN8", "space_group": "Cm", "property": "point defect", "of": {"defect": "interstitial N"}, "method": {"name": "r²SCAN supercell at one k-point, searched from several starting structures in PBEsol, relaxed in VASP, given its energies by single points in our DFT code, corrected for its size, and set against HSE06's band edges, with VASP's changes of energy in a larger supercell of 128 atoms", "program": "VASP 6.6.1 for the supercells' structures, with our DFT code for their energies, our DFT code for the band edges and the permittivity, and pydefect 0.10.1 for the correction", "known_error": "This sort of defect wasn't checked systematically, but donors' levels deeper than 0.1 eV were 0.4 eV from measured ones on average, and anion vacancies' 0.6 eV; formation energies were 0.5 eV off for Schottky and Frenkel pairs, nearly all in halides, and a like calculation of neutral oxygen vacancies was 0.8 eV off; those tests had no larger supercell. All those tests but the oxygen vacancies' had VASP's energies for the supercells, and not our DFT code's. The cells weren't relaxed again in our DFT code, which would usually change the energies only slightly. A capture's relaxation and emission peak are more sensitive to that."}, "notes": ["Charges from +3 to −3 were calculated, in a supercell of 64 atoms whose images lie 9.6 Å apart. There, at one mean-value k-point, away from Γ, VASP relaxed 108 defect structures with PBEsol, and then, with r²SCAN, the best at each charge that the defect held. A relaxation stops, often at its first step in the second functional, once it is predicted to gain under 4 meV more in the first or 8 meV in the second, and that gain is counted. One that runs out of steps may have up to 50 meV left. The size correction (after Kumagai and Oba) uses a static permittivity of 10.2 to 10.7 by axis.", "The remaining notes are on the crystal's structure and ground state.", "The gap in r²SCAN is typically 20 to 30% too narrow, by our tests."], "caution": "Some of these results are doubtful; see the notes after them.", "structure": {"cell": {"a": 10.127, "b": 6.215, "c": 7.377, "beta": 133.1}, "sites": [["Ga", "2a", 0, 0, 0], ["Ga", "2a", 0.0972, 0, 0.6761], ["Ga", "2a", 0.5184, 0, 0.0025], ["Ga", "4b", 0.2661, 0.2506, 0.5136], ["Ga", "4b", 0.3446, 0.2446, 0.1737], ["B", "2a", 0.5934, 0, 0.6744], ["N", "2a", 0.3287, 0, 0.0038], ["N", "2a", 0.4301, 0, 0.6711], ["N", "2a", 0.792, 0, 0.9683], ["N", "2a", 0.9101, 0, 0.6752], ["N", "4b", 0.0777, 0.2775, 0.5267], ["N", "4b", 0.1548, 0.2452, 0.1754]], "relaxed_in": "r²SCAN", "starting_structure": "an ordered model of a disordered alloy, made by putting other elements into a structure from the Materials Project or the Crystallography Open Database and relaxing it with the learned potential PET-OMat"}, "values": {"host_band_gap_eV": 3.4, "stable_charges": [3, 2, 1, 0, -1, -3], "further_charges_may_be_stable": true, "transition_levels": [{"charges": "+3/+2", "above_valence_band_eV": 0.32, "below_conduction_band_eV": 3.08}, {"charges": "+2/+1", "above_valence_band_eV": 1.09, "below_conduction_band_eV": 2.3}, {"charges": "+1/0", "above_valence_band_eV": 1.17, "below_conduction_band_eV": 2.23}, {"charges": "0/-1", "above_valence_band_eV": 2.45, "below_conduction_band_eV": 0.95}, {"charges": "-1/-3", "above_valence_band_eV": 3.21, "below_conduction_band_eV": 0.18}], "formation_energy_with_fermi_level_at_valence_band_top_eV": {"+3": 1.4, "+2": 1.72, "+1": 2.81, "0": 3.97, "-1": 6.42, "-3": 12.84}, "formation_energy_with_fermi_level_in_mid_gap_eV": 3.97, "growth_for_these_energies": {"favours_the_defect": "most", "chemical_potentials_from_elements_at_0_K_eV": {"N": -1.03}, "in_equilibrium_with": ["the phases into which the crystal would decompose, in its place", "N₂ gas at 1000 K and 1 bar"]}, "opposite_growth": {"chemical_potentials_from_elements_at_0_K_eV": {"N": -1.31}, "in_equilibrium_with": ["the phases into which the crystal would decompose, in its place", "elemental Ga", "solid BN from the Materials Project"], "adds_to_formation_energy_eV": 0.28}, "unpaired_electrons": {"+3": 0, "+2": 1, "+1": 0, "0": 1, "-1": 0, "-3": 0}, "capture_of_a_carrier": {"charge_before": 1, "captures": "electron", "zero_phonon_line_eV": 2.23, "relaxation_energy_eV": 0.78, "mean_phonon_energy_meV": 88, "huang_rhys_factor": 8.8, "classical_barrier_to_nonradiative_capture_eV": 0.68, "emission_peak_if_radiative_eV": 1.45, "emission_width_at_300_K_eV": 0.64}}, "ground_state": {"method": "r²SCAN", "program": "our DFT code", "energy_above_hull_meV_per_atom": 136, "magnetic_order": "none"}, "notes_on_the_results": {"notes": ["Aligned by the mean electrostatic potential, HSE06's valence-band top lies 0.57 eV below r²SCAN's, and its conduction-band bottom 0.30 eV above r²SCAN's, whose gap is 2.53 eV with the supercell's settings. Unless it is said below, a deep level stays put while those edges move, so its depth changes by that edge's shift.", "The formation energies and levels are from single points in our DFT code with r²SCAN, at the same k-point, on the structures that VASP relaxed: the perfect cell's and the defect's at charges of +3, +2, +1, 0, −1, −2 and −3, and also as the trapped hole distorts it. The elements' energies are our DFT code's too, as the chemical potentials are. The structures, the spins, the orbitals that decide which states count, the changes in the larger supercell and the relaxation that follows a capture are VASP's. So are r²SCAN's own gap and band edges above.", "With r²SCAN, VASP also relaxed the states that are stable or nearly so in a larger supercell, of 128 atoms whose images lie 11.9 Å apart, and corrected them likewise. That changed their energies by +0.12 eV at +3, +0.11 eV at +2, +0.04 eV at +1, +0.12 eV at 0, +0.23 eV at −1, +0.18 eV at −2 and +0.12 eV at −3. The results include those changes, while the structures, the relaxation that follows a capture and any other state's energy are the first cell's. Counting from the valence-band top, the first cell alone gave (+3/+2) at 0.32 eV; (+2/0) at 1.12 eV; (0/−1) at 2.33 eV; (−1/−3) at 3.27 eV. A still larger cell might move (0/−1) and the formation energy by up to as much again, either way.", "The level (−1/−3) takes more than one electron at once (negative U), and there the charge −2 lies 0.64 eV higher with its hole self-trapped (and its self-interaction taken out).", "At a charge of −3, it has 6 Ga at 1.96 to 2.13 Å. At a charge of −1, it has 1 N at 1.47 Å, and one N atom has moved 0.8 Å away from it. At a charge of 0, with one unpaired electron and 59% of the atoms' spin on one N, it has 1 N at 1.39 Å and 1 B at 1.49 Å, and one N atom has moved 0.7 Å away from it. At a charge of +1, it has 1 N at 1.30 Å and 1 B at 1.49 Å. At a charge of +2, with one unpaired electron and 71% of the atoms' spin on two N, it has 1 N at 1.18 Å, and one Ga atom has moved 1.0 Å away from it.", "These energies put the crystal 136 meV per atom above its competing phases of other formulas, so it is taken as level with them, which narrows the chemical potentials' range or fixes them. From its element at 0 K, whatever else that would form, it costs 1.03 eV less.", "At a charge of +1 the defect can capture an electron from the conduction-band bottom, which frees 2.23 eV. The atoms then move, by 1.6 amu^½ Å in mass-weighted distance, and give 0.78 eV to phonons, so the emission peaks at 1.45 eV. Of that relaxation, 0.19 eV is the correction for the cell's size, mostly for the ions' polarisation beyond it. The motion and its forces are only those within the cell. By the forces that set off that motion, the phonons' mean energy is 88 meV, and so the Huang–Rhys factor is 8.8. That makes the band 0.62 eV wide at half its height in the cold, and 0.64 eV at 300 K. The two states' parabolas cross 0.68 eV up, which is the classical barrier to capture without light. Any error in HSE06's gap passes into these energies. Stiff modes rule the phonons' mean energy, so the Huang–Rhys factor is a lower bound. In our tests in GaN, this method's emission peaks were 0.15 to 0.9 eV too low.", "That near the conduction-band bottom, and at so high a charge, (−1/−3) may not lie in the gap at all, given the error of the correction for the cell's size. The search stops at a charge of +3, though the defect has more electrons to lose. So a level may be missing, and the formation energy too high where the Fermi level is low.", "With the Fermi level at the valence-band top, the formation energy is 10.27 eV at a charge of −2. By these runs that charge is never stable.", "N₂ is taken as no richer than at 1000 K and 1 bar, and all else is at 0 K. No growth is in equilibrium with so unstable a crystal. Its own atoms' chemical potentials are on average 0.14 eV higher than those that are used, and one element's may be several times that, which would shift the formation energies, but not the levels.", "The size correction reaches 2.0 eV in the first supercell, so the energy at a charge of +3 and −3 is less sure. The level (+3/+2) lies inside r²SCAN's own valence band, and would leave the gap if it moved with that edge to HSE06's. The level (−1/−3) lies inside r²SCAN's own conduction band, and would leave the gap if it moved with that edge to HSE06's. The charge +1 is stable by only 0.04 eV, which is within this method's error, so it may not be stable at all. Its structure at a charge of +3 isn't described here, and may differ by bonds that are broken or made. Each charge's spin was chosen in PBEsol, at a k-point that splits degenerate levels, so a higher one may be the true one. Only its likeliest places were calculated, so a lower one may have been missed. Only the nearest neighbours are listed, so longer bonds may be left out. HSE06 often makes so wide a gap too narrow, by a few tenths of an eV or, in the widest, by over 2 eV, so levels may lie further from one edge or both than is given, and one just inside the true gap may be missed. The edges' error also passes into the formation energies of charged states, and of those with a shallow or localised carrier."]}, "run_times": {"this_property": ["Our DFT code, r²SCAN single point, 10 runs: from 9 s (16 atoms, 63 k-points) to 1.7 min (65 atoms, 1 k-point, spin-polarised, charged cell) on 4 vCPUs, summing to 7.6 min.", "Our DFT code, HSE06 single point with band energies (16 atoms, 63 k-points, bands at 2 k-points): 90 s on 16 vCPUs (AMD EPYC).", "Our DFT code, r²SCAN single point with band energies, 2 runs (16 atoms, 108 k-points): 35 s (bands at 4 k-points) and 72 s (bands at 14 k-points) on 4 vCPUs (Intel Xeon).", "Our DFT code, r²SCAN DFPT Γ-point phonons, permittivity and Born charges with their ground state (16 atoms, 100 k-points, further k-points of its own for the field's response): 64 s on 16 vCPUs (AMD EPYC).", "pydefect, finite-size charge corrections, 124 runs: 2 to 4 s each on 4 vCPUs, summing to 5.0 min.", "Its runs, timed or not, include those on the perfect crystal, and any on an element, but not those behind its hull of competing phases."]}}